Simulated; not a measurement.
{"formula": "Sr3Sn4Bi", "space_group": "I4/mcm", "property": "plasma frequency and Fermi velocity", "method": {"name": "r²SCAN", "program": "The DFT code and BoltzTraP2 26.3.1", "known_error": "In our tests on 28 metals, its plasma frequencies missed the measured ones by 13% in the median and were mostly too high, most of all in the magnets Fe and FeSn, at 1.7 and 2.6 times the measured."}, "notes": ["BoltzTraP2 interpolated the bands from 288 irreducible k-points. The sums over the Fermi surface are at 300 K, without spin–orbit coupling. The plasma frequency is Drude's, unscreened. All electrons are taken to have one mean free path λ, which isn't calculated. Correlations that make electrons heavier are left out."], "structure": {"cell": {"a": 8.999, "c": 12.874}, "sites": [["Sr", "4a", 0, 0, 0.25], ["Sr", "8h", 0.1644, 0.6644, 0], ["Sn", "16l", 0.1437, 0.6437, 0.3073], ["Bi", "4c", 0, 0, 0]], "relaxed_in": "r²SCAN", "starting_structure": "a calculated one from the Materials Project"}, "values": {"plasma_frequency_eV": 2.08, "rms_fermi_velocity_1e5_m_per_s": 3.2, "resistivity_times_mean_free_path_1e-16_ohm_m2": 40.1, "lowest_plasma_frequency_eV": 1.94, "highest_plasma_frequency_eV": 2.14, "resistivity_times_mean_free_path_along_best_axis_1e-16_ohm_m2": 39.6, "resistivity_times_mean_free_path_along_worst_axis_1e-16_ohm_m2": 41.1}, "ground_state": {"method": "r²SCAN", "program": "dft", "energy_above_hull_meV_per_atom": 13, "magnetic_order": "none"}, "notes_on_the_results": {"notes": ["The plasma frequency is 2.14 eV in the ab plane and 1.94 along c, with a root mean square of 2.08. On their own k-mesh, these sums have 0.53 states per eV and atom at the Fermi level.", "The resistivity times λ is 39.6 × 10⁻¹⁶ Ω m² in the ab plane and 41.1 along c, with a harmonic mean of 40.1."]}, "run_times": {"this_property": ["r²SCAN single point with band energies, 7 runs (16 atoms, 5×5×5 k-mesh): from 15 s (bands at 22 k-points) to 58 s (bands at 320 k-points) on 16 vCPUs (AMD EPYC), summing to 4.2 min.", "BoltzTraP2, band interpolation and Boltzmann transport, 4 runs (16 atoms, 5 bands): from 3 s (22 irreducible k-points) to 4 s (288 irreducible k-points) on 4 vCPUs (AMD EPYC), summing to 13 s.", "Together these used 68 vCPU-minutes."]}}